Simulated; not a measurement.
{"formula": "Zr3NbAl8", "space_group": "R3m", "property": "plasma frequency and Fermi velocity", "method": {"name": "r²SCAN", "program": "The DFT code and BoltzTraP2 26.3.1", "known_error": "In our tests on 28 metals, its plasma frequencies missed the measured ones by 13% in the median and were mostly too high, most of all in the magnets Fe and FeSn, at 1.7 and 2.6 times the measured."}, "notes": ["BoltzTraP2 interpolated the bands from 290 irreducible k-points. The sums over the Fermi surface are at 300 K, without spin–orbit coupling. The plasma frequency is Drude's, unscreened. All electrons are taken to have one mean free path λ, which isn't calculated. Correlations that make electrons heavier are left out."], "values": {"plasma_frequency_eV": 3.15, "rms_fermi_velocity_1e5_m_per_s": 3.98, "resistivity_times_mean_free_path_1e-16_ohm_m2": 21.5, "lowest_plasma_frequency_eV": 3.08, "highest_plasma_frequency_eV": 3.29, "resistivity_times_mean_free_path_along_best_axis_1e-16_ohm_m2": 20.5, "resistivity_times_mean_free_path_along_worst_axis_1e-16_ohm_m2": 22.0}, "structure": {"cell": {"a": 5.255, "c": 25.757}, "sites": [["Zr", "3a", 0, 0, 0], ["Zr", "3a", 0, 0, 0.1261], ["Zr", "3a", 0, 0, 0.503], ["Nb", "3a", 0, 0, 0.6255], ["Al", "3a", 0, 0, 0.3135], ["Al", "3a", 0, 0, 0.8138], ["Al", "9b", 0.1664, 0.8336, 0.8975], ["Al", "9b", 0.1668, 0.8332, 0.3964]], "relaxed_in": "r²SCAN", "starting_structure": "a calculated one from the Alexandria database"}, "ground_state": {"method": "r²SCAN", "program": "dft", "energy_above_hull_meV_per_atom": 32, "magnetic_order": "none"}, "notes_on_the_results": {"notes": ["The plasma frequency is 3.08 eV in the ab plane and 3.29 along c, with a root mean square of 3.15. On their own k-mesh, these sums have 0.41 states per eV and atom at the Fermi level.", "The resistivity times λ is 22.0 × 10⁻¹⁶ Ω m² in the ab plane and 20.5 along c, with a harmonic mean of 21.5."]}, "run_times": {"this_property": ["r²SCAN single point with band energies (12 atoms, 256 k-points, bands at 48 k-points): 16 s on 4 vCPUs (AMD EPYC).", "r²SCAN single point with band energies, 4 runs (12 atoms, 256 k-points): from 12 s (bands at 132 k-points) to 21 s (bands at 320 k-points) on 16 vCPUs, summing to 65 s.", "BoltzTraP2, band interpolation and Boltzmann transport, 3 runs (12 atoms): from 3 s (5 bands, 48 irreducible k-points) to 3 s (5 bands, 290 irreducible k-points) on 4 vCPUs (AMD EPYC), summing to 9 s.", "Together these used 19 vCPU-minutes."]}}